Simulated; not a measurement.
{"reaction": "Mg(OtBu)2 + NH3 → Mg(NH2)(OtBu) + tBuOH", "what": "Exchange of OtBu in bis(tert-butoxo)magnesium with NH3, in the gas", "ligands": {"OtBu": "tert-butoxo", "NH2": "amido"}, "about": "Each species is calculated as one uncharged molecule in vacuum, in its lowest form found, whatever its form in a real solid, liquid or vapour. Molecules are chosen to fill series, and some have never been made.", "series": ["Exchange of OtBu in M(OtBu)2 with NH3, in the gas", "Exchange of X in MgX2 with NH3, in the gas"], "method": {"program": "The DFT code, in Gaussian basis sets, with all electrons and scalar relativity (X2C).", "structures": "Shapes, conformers and spins were searched with the learned potential OrbMol-v2. The lowest few of each spin were then relaxed in PBE0-D3(BJ), which also gave the harmonic vibrations. That used x2c-TZVPPall on C and H, and the energies' basis on other atoms.", "energies": "Single points on those structures, each with a search for lower electronic states, in x2c-TZVPPall (quadruple zeta from K on) with added diffuse functions, and with no counterpoise correction. Open shells are unrestricted, and so is a singlet where that lowers it. Each species has the spin that is lowest in ωB97M-V, which is the main method. ωB97M(2) is a double hybrid.", "CCSD(T)": "On restricted Hartree–Fock orbitals, in x2c-TZVPPall, plus MP2's change on going to x2c-QZVPPall with added diffuse functions. Hf to Hg instead have cc-pwCVTZ-PP and cc-pwCVQZ-PP, with core potentials. The valence is correlated, with any shells just under it, and the rest is frozen. It isn't extrapolated to a complete basis.", "thermal_terms": "An ideal gas at 1 bar, of rigid rotors with PBE0-D3(BJ)'s unscaled harmonic vibrations. The entropy of modes under about 100 cm⁻¹ is damped by Grimme's formula. Only one conformer counts, so entropies and free energies of floppy molecules are rough. All the methods share these terms, and the spin–orbit shift.", "charges_and_bond_orders": "Intrinsic charges and spin populations come from the DFT code's own form of intrinsic atomic orbitals, and bond orders are Wiberg–Mayer indices in similar orbitals.", "spin_orbit_coupling": "Only degenerate radicals' first-order lowering is counted, from their PBE0 orbitals, or for a free atom from the DFT code's built-in PBE atom."}, "check_against_measurements": "This reaction counts as unchecked, as the check had too few cases like it. On 30 measured exchange enthalpies (nearly all the mean, per ligand, of replacing all of a centre's halides, methyls or hydrides with HF or water), ωB97M-V is off by a mean of 5 kJ/mol (11%), and passes the marks that were set beforehand.", "check_of_the_search": "Of 139 random reactions that were searched again, with 2.5 times the effort and other random starts, 0 of 263 species and 2 of 32 saddles came out over 4 kJ/mol lower. The largest fall in a barrier was 41 kJ/mol (13%). The reaction enthalpies moved by a mean of 0.1 kJ/mol (0.04%). That leaves out 1 whose repeat hadn't ended.", "products_less_reactants": {"enthalpy_at_298_K_kJ_per_mol": {"ωB97M-V": 57.4, "PBE0-D3(BJ)": 58.1, "r²SCAN-D4": 61.6, "ωB97M(2)": 58.6, "CCSD(T)": 63.6}, "agreement": "The 5 values agree on its sign. They span 6 kJ/mol, or 11% of ωB97M-V's.", "its_parts_kJ_per_mol": {"ωB97M-V electronic energy": 59.9, "spin–orbit shift": 0.0, "PBE0-D3(BJ) zero-point energy": -0.5, "heating to 298 K": -2.1}, "PBE0-D3(BJ)_entropy_at_298_K_J_per_mol_K": 46, "ωB97M-V_Gibbs_energy_at_1_bar_kJ_per_mol": {"298 K": 44, "500 K": 32, "700 K": 19}, "D3(BJ)_dispersion's_part_of_PBE0's_value_kJ_per_mol": 2.7}, "barrier": {"path": "One step, in the reactant's spin, in which one molecule of the co-reactant binds to the centre, and passes a hydrogen to the leaving ligand's donor atom. No other mechanism was searched, and one may be faster. Any complex of the two reactants isn't calculated here. Where a Lewis acid meets a base such as NH3 or H2O, the barrier from their complex can be higher by 100 kJ/mol or more.", "search": "It's the lowest found in 40 tries with the learned potential OrbMol-v2, refined in PBE0-D3(BJ). Only the potential's own saddle, which lies close by, was followed downhill to both sides.", "check_against_measurements": "This kind of step is unchecked, as the check had no such case. A check on 9 measured activation energies (of β-hydride elimination from alkyls of B, Al and Ga, and of the decay of SiH4, Si2H6 and GeH4) missed its marks, as only 5 gave a saddle in PBE0. With ωB97M-V added for such saddles, 9 of the same cases give one, and ωB97M-V is off by a mean of 10 kJ/mol (6.3%), and most on Si2H6, whose saddle lies under its products. Its changes between like molecules are 83% off, and too few are clear for a verdict.", "notes": ["The saddle lies below the separate reactants, which first bind to each other.", "In enthalpy the saddle lies below the separate products, so parting those takes more than this barrier."], "from_the_separate_reactants_to_the_saddle_without_tunnelling": {"enthalpy_at_298_K_kJ_per_mol": {"ωB97M-V": -37.2, "PBE0-D3(BJ)": -47.5, "r²SCAN-D4": -47.4, "ωB97M(2)": -36.2, "CCSD(T)": -35.1}, "agreement": "The 5 values agree on its sign. They span 12 kJ/mol, or 33% of ωB97M-V's.", "its_parts_kJ_per_mol": {"ωB97M-V electronic energy": -30.5, "spin–orbit shift": 0.0, "PBE0-D3(BJ) zero-point energy": -1.8, "heating to 298 K": -5.0}, "PBE0-D3(BJ)_entropy_at_298_K_J_per_mol_K": -149, "ωB97M-V_Gibbs_energy_at_1_bar_kJ_per_mol": {"298 K": 7, "500 K": 38, "700 K": 68}, "D3(BJ)_dispersion's_part_of_PBE0's_value_kJ_per_mol": -11.7}, "saddle_in_PBE0-D3(BJ)": {"imaginary_wavenumber_cm⁻¹": 529, "breaking": [{"bond": "N–H", "length_Å": 1.467, "order": 0.35}, {"bond": "Mg–O", "length_Å": 1.975, "order": 0.15}], "forming": [{"bond": "O–H", "length_Å": 1.108, "order": 0.52}, {"bond": "Mg–N", "length_Å": 2.016, "order": 0.27}], "moving_hydrogen's_intrinsic_charge_e": 0.33, "centre's_intrinsic_charge_e": 1.68, "atoms_Å": "Mg 0.000 0.000 0.000; C 1.613 -2.147 -2.500; C 2.069 -2.084 -1.043; C 1.986 -3.477 -0.421; C 3.511 -1.582 -0.982; O 1.255 -1.221 -0.332; H 1.664 -1.152 -2.950; H 2.232 -2.824 -3.095; H 0.579 -2.497 -2.551; H 0.956 -3.839 -0.457; H 2.624 -4.195 -0.942; H 2.295 -3.433 0.625; H 3.835 -1.518 0.059; H 3.577 -0.585 -1.423; H 4.196 -2.243 -1.519; C -1.330 0.935 -3.458; C -2.118 1.200 -2.188; C -3.211 0.155 -2.007; C -2.711 2.601 -2.201; O -1.204 1.109 -1.104; H -0.534 1.673 -3.571; H -0.875 -0.058 -3.426; H -1.977 0.988 -4.335; H -2.779 -0.847 -1.986; H -3.932 0.196 -2.826; H -3.750 0.322 -1.072; H -3.251 2.797 -1.273; H -3.407 2.721 -3.033; H -1.919 3.344 -2.302; N -1.158 0.991 1.319; H -1.537 1.296 -0.065; H -1.835 0.506 1.894; H -0.831 1.768 1.877"}}, "rates": {"method": "Transition-state theory for this one path, with no tunnelling or recrossing, for a free precursor molecule in 100 Pa of the co-reactant. It's capped where the step or its reverse would outrun the collisions of hard spheres 5 Å across. Where the two bind by over about 90 kJ/mol, most of the precursor can be held as their complex, and reacts more slowly than this. It's the forward rate alone, in the high-pressure limit, so a small molecule at a reactor's pressure can be far slower, and a surface far faster. The rates aren't checked against measurements, and an error of 10 kJ/mol changes one 8-fold at 300 °C. The methods share their entropies, whose error can be tenfold too, and isn't in the spread.", "200 °C": {"log10_of_the_rate_per_s": {"ωB97M-V": 3.1, "PBE0-D3(BJ)": 3.0, "r²SCAN-D4": 2.6, "ωB97M(2)": 2.9, "CCSD(T)": 2.4}, "spread_across_methods_in_powers_of_ten": 0.7, "in_ωB97M-V": {"set_by": "the products' parting", "ΔH_kJ_per_mol": 58, "log10_of_the_prefactor_of_exp(−ΔH/RT)_per_s": 9.4}}, "300 °C": {"log10_of_the_rate_per_s": {"ωB97M-V": 4.2, "PBE0-D3(BJ)": 4.1, "r²SCAN-D4": 3.8, "ωB97M(2)": 4.1, "CCSD(T)": 3.6}, "spread_across_methods_in_powers_of_ten": 0.6, "in_ωB97M-V": {"set_by": "the products' parting", "ΔH_kJ_per_mol": 58, "log10_of_the_prefactor_of_exp(−ΔH/RT)_per_s": 9.5}}, "400 °C": {"log10_of_the_rate_per_s": {"ωB97M-V": 5.0, "PBE0-D3(BJ)": 5.0, "r²SCAN-D4": 4.7, "ωB97M(2)": 4.9, "CCSD(T)": 4.6}, "spread_across_methods_in_powers_of_ten": 0.5, "in_ωB97M-V": {"set_by": "the products' parting", "ΔH_kJ_per_mol": 59, "log10_of_the_prefactor_of_exp(−ΔH/RT)_per_s": 9.6}}}, "species": [{"species": "Mg(OtBu)2", "name": "bis(tert-butoxo)magnesium", "formula": "C8H18MgO2", "spin": "singlet", "starts_relaxed": {"by the learned potential": 32, "by DFT, until clearly higher": 1}, "in_PBE0-D3(BJ)": {"bonds_to_the_centre": [{"ligand": "OtBu", "count": 2, "distances_Å": {"Mg–O": 1.758}, "bond_order": 0.31, "relaxed_force_constant_N_per_m": 364, "ligand's_intrinsic_charge_e": -0.88}], "angles_degrees": {"O–Mg–O": [180]}, "centre's_charge_e": {"intrinsic": 1.75, "Bader": 1.77}, "dipole_moment_D": 0.01, "highest_filled_level_eV": -7.09, "orbital_gap_eV": 6.02, "zero_point_energy_kJ_per_mol": 657.4, "entropy_at_298_K_J_per_mol_K": 514, "strongest_harmonic_infrared_bands_[cm⁻¹,km/mol]": [[137, 113], [1138, 190], [1274, 759], [3038, 131], [3124, 380]], "atoms_Å": "Mg 0.000 0.000 0.000; C 3.040 -2.390 -0.689; C 2.469 -1.847 0.619; C 2.009 -3.004 1.501; C 3.535 -1.033 1.349; O 1.385 -1.029 0.337; H 3.358 -1.564 -1.329; H 3.900 -3.041 -0.514; H 2.277 -2.962 -1.220; H 1.237 -3.581 0.987; H 2.834 -3.676 1.748; H 1.588 -2.619 2.432; H 3.126 -0.633 2.279; H 3.857 -0.196 0.726; H 4.410 -1.640 1.591; C -2.466 2.240 -2.073; C -2.480 1.839 -0.601; C -3.762 1.072 -0.287; C -2.398 3.087 0.275; O -1.387 1.026 -0.339; H -1.544 2.777 -2.305; H -2.511 1.349 -2.703; H -3.312 2.883 -2.325; H -3.818 0.172 -0.902; H -4.651 1.677 -0.479; H -3.770 0.772 0.763; H -2.395 2.803 1.329; H -3.242 3.758 0.101; H -1.475 3.631 0.063"}}, {"species": "NH3", "name": "ammonia", "formula": "H3N", "smiles": "N", "spin": "singlet"}, {"species": "Mg(NH2)(OtBu)", "name": "amido(tert-butoxo)magnesium", "formula": "C4H11MgNO", "spin": "singlet", "starts_relaxed": {"by the learned potential": 32, "by DFT, until clearly higher": 1}, "in_PBE0-D3(BJ)": {"bonds_to_the_centre": [{"ligand": "NH2", "count": 1, "distances_Å": {"Mg–N": 1.882}, "bond_order": 0.45, "relaxed_force_constant_N_per_m": 280, "ligand's_intrinsic_charge_e": -0.81}, {"ligand": "OtBu", "count": 1, "distances_Å": {"Mg–O": 1.763}, "bond_order": 0.3, "relaxed_force_constant_N_per_m": 356, "ligand's_intrinsic_charge_e": -0.88}], "angles_degrees": {"N–Mg–O": [180]}, "centre's_charge_e": {"intrinsic": 1.69, "Bader": 1.73}, "dipole_moment_D": 0.53, "highest_filled_level_eV": -6.37, "orbital_gap_eV": 5.35, "zero_point_energy_kJ_per_mol": 391.3, "entropy_at_298_K_J_per_mol_K": 430, "strongest_harmonic_infrared_bands_[cm⁻¹,km/mol]": [[259, 93], [529, 73], [1114, 118], [1279, 321], [3124, 191]], "atoms_Å": "Mg 0.000 0.000 0.000; N 1.411 1.244 -0.037; H 2.334 1.087 -0.410; H 1.396 2.186 0.324; C -2.060 -3.143 1.130; C -2.353 -2.094 0.061; C -3.658 -1.373 0.391; C -2.468 -2.767 -1.305; O -1.317 -1.172 0.029; H -2.853 -3.891 1.189; H -1.964 -2.664 2.106; H -1.121 -3.653 0.904; H -3.575 -0.880 1.362; H -4.503 -2.064 0.425; H -3.865 -0.612 -0.365; H -3.275 -3.503 -1.324; H -1.533 -3.276 -1.550; H -2.665 -2.019 -2.075"}}, {"species": "tBuOH", "name": "tert-butanol", "formula": "C4H10O", "smiles": "CC(C)(C)O", "spin": "singlet"}], "run_times": ["search over shapes, conformers and spins, with the learned potential OrbMol-v2, 4 runs (4 to 29 atoms): 11 to 85 s each on 4 vCPUs (AMD EPYC).", "PBE0-D3(BJ) relaxations and vibrations, in the DFT code (29 atoms): 123 s on 16 vCPUs (AMD EPYC).", "single points in four functionals, with PBE0's charges and bond orders, in the DFT code, 2 runs (29 to 33 atoms): 102 to 146 s each on 16 vCPUs (AMD EPYC).", "PBE0-D3(BJ) relaxations and vibrations, in the DFT code, 2 runs (4 to 15 atoms): 7 to 30 s each on 4 vCPUs (AMD EPYC).", "single points in four functionals, with PBE0's charges and bond orders, in the DFT code, 2 runs (4 to 15 atoms): 15 to 38 s each on 4 vCPUs (AMD EPYC).", "PBE0-D3(BJ) relaxations and vibrations, in the DFT code (18 atoms): 73 s on 8 vCPUs (AMD EPYC).", "single points in four functionals, with PBE0's charges and bond orders, in the DFT code (18 atoms): 68 s on 8 vCPUs (AMD EPYC).", "CCSD(T) in a triple-zeta basis, and MP2 in a quadruple-zeta one, in the DFT code, 2 runs (29 to 33 atoms): 37 to 44 s each on one H200.", "CCSD(T) in a triple-zeta basis, and MP2 in a quadruple-zeta one, in the DFT code (4 atoms): 3 s on 4 vCPUs (AMD EPYC).", "CCSD(T) in a triple-zeta basis, and MP2 in a quadruple-zeta one, in the DFT code, 2 runs (15 to 18 atoms): 28 to 233 s each on 16 vCPUs (AMD EPYC).", "search for the saddle point, with the learned potential OrbMol-v2 (33 atoms): 757 s on 4 vCPUs (AMD EPYC).", "PBE0-D3(BJ) saddle search and vibrations, in the DFT code (33 atoms): 151 s on 16 vCPUs (AMD EPYC)."]}